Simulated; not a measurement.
{"material": "amorphous SiO₂/largely crystalline HfO₂ with an oxide layer of 75% Ba and 25% Cs", "family": "dipole layers between amorphous silica and largely crystalline hafnia", "design": {"dopant": "Ba", "codopant": "Cs", "share": 25}, "added_cations_1e14_per_cm2": {"Ba": 5.44, "Cs": 1.81}, "method": "Learned potentials made this structure. NEP89 quenched the two films, and PET-MAD relaxed them, and then, with every mass set to 25 u, melted the middle of the stack at 5000 K, held it at 3200 K for 4.5 ps, cooled it to 1400 K in 9 ps and then to 100 K, and relaxed it. r²SCAN at 500 eV (PAW, Γ point, dipole correction) then relaxed it for up to 12 steps, towards 0.12 eV/Å. Atoms tagged 0 stayed where the potentials put them, and those tagged 2 moved as one body. The undoped stacks' and crystalline oxides' values were calculated beforehand in the DFT code, with the same PAW files. A threshold shift is the vacuum step of a blank, which is the same stack with a layer of HfO₂, less this stack's.", "check_against_measurements": "This method missed its check: for six elements, differences between mean shifts were 0.32 V off, where 0.25 was allowed and predicting no change gives 0.44. That supports a large change's direction, and not its size. The other quantities are unchecked. No measured shift was compared for Ba. No measured shift was compared for Cs.", "limits": "There is no silicon channel, gate metal or fixed charge, and the layer was put at the interface by hand. The potentials have no explicit long-range electrostatics. PET-MAD's energies favour large dipoles more than r²SCAN's do, so it probably exaggerates differences between layers. The slab's free faces can set its gap. The melt's height is fixed by an assumed volume for each oxide, which the added thickness mostly repeats.", "note": "This is one small glass. Its step scatters from glass to glass by 0.6 to 1.2 V, depending on the layer, so only the mean of many is a prediction. A state's shares are as the DFT code divides it among the atoms, and another division would give other shares.", "zero_of_the_shifts": "The blank only adds HfO₂ to HfO₂, which should shift nothing, yet its vacuum step lies 0.26 ± 0.05 V from that of the stack with no layer, for an unknown cause. So the zero of these shifts is unsure by about that much, and those from the blank were mostly more negative than the measured ones.", "threshold_shift_of_all_cells_V": {"mean": -1.542, "standard_error": 0.089, "cells": 127, "mean_from_the_stack_with_no_layer": -1.273}, "r2SCAN": {"vacuum_step_hafnia_less_silica_eV": -0.216, "slab_gap_eV": 3.679, "highest_filled_state_shares": {"Si": 0.0, "O": 0.91, "Hf": 0.01, "Ba": 0.08, "Cs": 0.0}, "lowest_empty_state_shares": {"Si": 0.21, "O": 0.68, "Hf": 0.02, "Ba": 0.08, "Cs": 0.02}, "threshold_shift_V": -1.616, "largest_force_left_eV_per_angstrom": 0.119, "dopants": {"Ba": {"effective_coordination_number": 4.6, "oxygen_bond_angstrom": 2.617, "share_of_its_oxygens_on_Si": 0.5, "share_of_its_oxygens_on_Hf": 0.45}, "Cs": {"effective_coordination_number": 6.38, "oxygen_bond_angstrom": 3.107, "share_of_its_oxygens_on_Si": 0.45, "share_of_its_oxygens_on_Hf": 0.55}}, "Si_O_Si_bridges": 45, "oxygens_on_one_Si": 6, "O_O_bonds": 0}, "structure_from_the_learned_potentials": {"cell_angstrom": [10.5, 10.5, 30.0], "elements": "Si O O O O Si O Si O O O O O O O O Si O O O O Si Si O Si Si Si Si O O O O O O O O O Si O O O Si Si O O O Si O Si Si Si Si O O Si O O O O O O O Si Si O O Si Si O Si O O Hf O O O Hf O O Hf O Hf Hf Hf O O O Hf Hf Hf O O O O O O O O O O O Hf O Hf Hf O O O Hf Hf O Hf O Hf O O O O O Hf Hf O O O O O Hf O O O O Hf Hf O Hf O O O O O O O Hf Hf Ba Ba O O O O Cs Ba Ba Cs O Ba O Ba O", "tags": "111110011001101000000000011101110111111111001001100110110110101100000001212111111121211212121212122122221121111111212222212221112212211122221222111111111111111", "positions_angstrom": [[1.543, 9.737, 11.38], [2.1, 5.675, 14.805], [8.172, 9.592, 12.889], [1.842, 8.163, 11.145], [4.2, 0.078, 10.428], [8.188, 0.898, 6.814], [1.486, 5.811, 5.166], [4.171, 0.371, 12.046], [10.256, 6.681, 11.672], [5.612, 6.841, 7.162], [10.018, 4.666, 8.425], [8.029, 3.304, 10.005], [9.508, 4.816, 13.42], [2.063, 1.444, 7.786], [8.8, 9.085, 10.327], [3.98, 1.221, 5.837], [5.26, 0.381, 6.408], [0.76, 6.857, 7.481], [5.217, 0.581, 8.008], [10.128, 4.132, 5.918], [8.543, 2.496, 7.141], [6.962, 6.324, 7.961], [1.515, 7.2, 6.075], [6.756, 0.891, 6.002], [4.861, 9.972, 9.116], [1.298, 6.641, 11.168], [9.267, 2.291, 10.429], [5.052, 3.328, 12.712], [9.312, 0.175, 5.84], [3.872, 4.289, 13.312], [7.857, 5.563, 11.493], [2.258, 5.857, 12.17], [3.102, 7.544, 6.288], [8.549, 1.043, 11.189], [4.308, 1.977, 12.214], [5.129, 10.046, 12.983], [6.261, 9.353, 9.717], [10.248, 3.344, 13.124], [1.63, 10.439, 9.945], [10.27, 1.665, 9.279], [6.537, 5.461, 9.291], [8.43, 8.62, 14.238], [1.259, 4.335, 5.879], [4.125, 8.691, 8.423], [1.454, 5.866, 9.764], [7.865, 5.227, 7.095], [2.407, 1.551, 6.155], [7.16, 8.902, 15.16], [9.028, 6.053, 12.492], [0.943, 5.465, 8.302], [9.067, 4.085, 7.174], [7.739, 9.154, 9.106], [5.764, 4.028, 11.375], [0.387, 9.993, 7.705], [9.024, 10.051, 11.611], [9.595, 2.285, 14.085], [1.448, 0.438, 5.459], [6.114, 3.132, 13.881], [8.294, 7.078, 13.526], [7.754, 7.709, 8.393], [10.146, 3.107, 11.506], [8.077, 10.421, 8.16], [7.054, 4.522, 10.522], [2.354, 4.879, 13.471], [0.643, 8.482, 5.522], [5.111, 9.277, 6.083], [0.287, 9.986, 6.081], [4.492, 8.036, 6.966], [2.027, 2.975, 5.422], [0.948, 0.635, 8.706], [1.867, 4.512, 7.382], [1.339, 3.59, 13.376], [8.529, 9.662, 23.296], [8.494, 4.436, 19.167], [4.649, 9.655, 24.782], [6.015, 6.035, 20.573], [10.152, 0.77, 20.676], [8.858, 0.761, 19.103], [6.104, 9.687, 21.088], [2.251, 6.201, 19.442], [3.675, 0.842, 19.15], [4.891, 7.928, 20.71], [0.695, 0.9, 24.393], [2.303, 9.663, 19.251], [7.414, 0.913, 23.013], [8.725, 6.22, 21.142], [8.775, 7.968, 19.121], [5.946, 0.908, 24.406], [7.467, 6.326, 19.213], [3.286, 6.146, 23.302], [3.588, 9.637, 21.101], [1.84, 9.648, 24.82], [6.081, 2.874, 20.291], [4.649, 6.149, 24.784], [3.558, 6.159, 21.216], [1.841, 6.145, 24.821], [9.846, 8.869, 14.866], [7.094, 6.161, 24.834], [1.844, 2.646, 24.82], [0.717, 6.114, 20.805], [4.699, 4.405, 22.819], [0.697, 7.898, 24.397], [4.695, 0.903, 22.821], [0.696, 4.398, 24.396], [2.481, 2.583, 19.076], [0.929, 3.795, 19.656], [4.652, 2.657, 24.776], [7.408, 2.681, 17.064], [7.603, 2.423, 18.94], [10.195, 7.883, 20.636], [3.647, 4.444, 19.164], [4.947, 0.911, 20.638], [3.585, 7.813, 19.206], [9.891, 4.485, 20.687], [9.942, 0.912, 22.809], [3.594, 2.62, 21.159], [9.946, 7.906, 22.814], [4.699, 7.897, 22.824], [9.899, 9.661, 24.767], [5.946, 4.408, 24.408], [8.532, 6.161, 23.302], [6.591, 5.919, 17.556], [7.417, 7.909, 23.016], [7.095, 2.659, 24.828], [7.092, 9.659, 24.826], [8.799, 9.66, 21.184], [4.807, 4.39, 20.753], [6.252, 8.139, 19.109], [2.168, 0.898, 23.005], [9.9, 6.156, 24.775], [9.06, 2.597, 21.095], [8.53, 2.662, 23.298], [3.285, 9.649, 23.303], [0.794, 9.592, 20.893], [7.495, 9.655, 19.631], [1.037, 7.919, 19.073], [9.944, 4.41, 22.813], [2.172, 7.896, 23.012], [7.416, 4.414, 23.018], [2.168, 4.397, 23.007], [2.474, 2.704, 17.191], [9.902, 2.658, 24.769], [5.948, 7.905, 24.411], [3.284, 2.649, 23.298], [0.998, 7.708, 16.355], [7.244, 5.03, 15.356], [1.136, 1.042, 19.372], [6.342, 0.706, 19.034], [2.604, 10.412, 12.382], [1.975, 5.789, 17.597], [1.665, 0.789, 15.112], [3.92, 4.66, 16.437], [7.362, 1.135, 14.82], [10.478, 3.892, 16.69], [2.476, 9.502, 17.315], [5.142, 8.254, 16.739], [5.262, 6.518, 14.944], [5.364, 7.502, 12.806], [0.087, 9.999, 12.009]]}, "structure_after_r2SCAN": {"cell_angstrom": [10.5, 10.5, 30.0], "elements": "Si O O O O Si O Si O O O O O O O O Si O O O O Si Si O Si Si Si Si O O O O O O O O O Si O O O Si Si O O O Si O Si Si Si Si O O Si O O O O O O O Si Si O O Si Si O Si O O Hf O O O Hf O O Hf O Hf Hf Hf O O O Hf Hf Hf O O O O O O O O O O O Hf O Hf Hf O O O Hf Hf O Hf O Hf O O O O O Hf Hf O O O O O Hf O O O O Hf Hf O Hf O O O O O O O Hf Hf Ba Ba O O O O Cs Ba Ba Cs O Ba O Ba O", "tags": "111110011001101000000000011101110111111111001001100110110110101100000001212111111121211212121212122122221121111111212222212221112212211122221222111111111111111", "positions_angstrom": [[1.651, 9.707, 11.339], [2.318, 5.495, 14.814], [8.385, 9.54, 12.964], [1.975, 8.139, 11.079], [4.223, 0.09, 10.422], [8.188, 0.898, 6.814], [1.486, 5.811, 5.166], [4.259, 0.303, 12.052], [10.328, 6.719, 11.519], [5.612, 6.841, 7.162], [10.018, 4.666, 8.425], [8.107, 3.257, 9.964], [9.812, 4.834, 13.318], [2.063, 1.444, 7.786], [8.793, 9.076, 10.339], [3.98, 1.221, 5.837], [5.26, 0.381, 6.408], [0.76, 6.857, 7.481], [5.217, 0.581, 8.008], [10.128, 4.132, 5.918], [8.543, 2.496, 7.141], [6.962, 6.324, 7.961], [1.515, 7.2, 6.075], [6.756, 0.891, 6.002], [4.861, 9.972, 9.116], [1.402, 6.63, 11.13], [9.32, 2.251, 10.44], [5.186, 3.239, 12.701], [9.312, 0.175, 5.84], [4.041, 4.288, 13.198], [7.98, 5.471, 11.487], [2.273, 5.817, 12.181], [3.102, 7.544, 6.288], [8.621, 1.013, 11.234], [4.394, 1.904, 12.245], [5.245, 9.946, 12.928], [6.263, 9.349, 9.701], [10.434, 3.297, 13.073], [1.689, 10.44, 9.913], [10.268, 1.636, 9.251], [6.597, 5.444, 9.303], [8.74, 8.495, 14.254], [1.259, 4.335, 5.879], [4.125, 8.691, 8.423], [1.552, 5.836, 9.73], [7.865, 5.227, 7.095], [2.407, 1.551, 6.155], [7.517, 8.81, 15.228], [9.192, 6.021, 12.409], [0.943, 5.465, 8.302], [9.067, 4.085, 7.174], [7.744, 9.155, 9.111], [5.905, 3.911, 11.363], [0.387, 9.993, 7.705], [9.119, 10.016, 11.623], [9.688, 2.315, 14.052], [1.448, 0.438, 5.459], [6.205, 3.001, 13.9], [8.461, 7.016, 13.46], [7.754, 7.709, 8.393], [10.26, 3.055, 11.463], [8.077, 10.421, 8.16], [7.146, 4.473, 10.502], [2.502, 4.787, 13.425], [0.643, 8.482, 5.522], [5.111, 9.277, 6.083], [0.287, 9.986, 6.081], [4.492, 8.036, 6.966], [2.027, 2.975, 5.422], [0.948, 0.635, 8.706], [1.867, 4.512, 7.382], [1.541, 3.456, 13.302], [9.294, 9.27, 23.255], [9.215, 4.047, 19.138], [5.413, 9.263, 24.741], [6.73, 5.622, 20.479], [10.856, 0.396, 20.637], [9.578, 0.397, 19.044], [6.838, 9.305, 21.042], [2.964, 5.812, 19.408], [4.393, 0.465, 19.084], [5.632, 7.533, 20.669], [1.459, 0.508, 24.352], [2.992, 9.301, 19.263], [8.179, 0.521, 22.972], [9.459, 5.844, 21.093], [9.532, 7.588, 19.048], [6.71, 0.516, 24.366], [8.211, 5.955, 19.157], [4.051, 5.754, 23.261], [4.324, 9.259, 21.052], [2.604, 9.256, 24.779], [6.795, 2.494, 20.251], [5.413, 5.757, 24.743], [4.289, 5.762, 21.165], [2.606, 5.753, 24.78], [10.206, 8.586, 14.8], [7.858, 5.769, 24.793], [2.608, 2.254, 24.779], [1.445, 5.723, 20.779], [5.463, 4.013, 22.778], [1.461, 7.506, 24.356], [5.459, 0.511, 22.78], [1.46, 4.006, 24.355], [3.183, 2.211, 18.99], [1.652, 3.434, 19.593], [5.416, 2.265, 24.734], [7.974, 2.376, 17.053], [8.29, 2.05, 18.9], [10.914, 7.499, 20.618], [4.356, 4.058, 19.074], [5.661, 0.527, 20.586], [4.309, 7.433, 19.174], [10.62, 4.099, 20.65], [10.706, 0.52, 22.768], [4.32, 2.233, 21.105], [10.71, 7.515, 22.772], [5.463, 7.506, 22.783], [10.663, 9.27, 24.726], [6.71, 4.016, 24.368], [9.296, 5.769, 23.261], [7.415, 5.613, 17.46], [8.181, 7.518, 22.975], [7.859, 2.267, 24.788], [7.856, 9.267, 24.785], [9.53, 9.273, 21.129], [5.505, 4.0, 20.696], [6.984, 7.75, 19.086], [2.932, 0.506, 22.964], [10.665, 5.764, 24.734], [9.798, 2.212, 21.064], [9.294, 2.27, 23.257], [4.049, 9.257, 23.262], [1.515, 9.224, 20.866], [8.218, 9.279, 19.58], [1.771, 7.54, 19.103], [10.708, 4.018, 22.772], [2.937, 7.504, 22.971], [8.181, 4.023, 22.977], [2.933, 4.005, 22.966], [3.049, 2.33, 17.108], [10.667, 2.266, 24.728], [6.712, 7.513, 24.37], [4.049, 2.258, 23.257], [1.357, 7.429, 16.497], [7.715, 4.746, 15.242], [1.857, 0.676, 19.364], [7.055, 0.324, 18.995], [2.69, 10.356, 12.383], [2.604, 5.501, 17.552], [1.817, 0.46, 15.215], [4.347, 4.346, 16.224], [7.531, 0.992, 14.863], [11.014, 3.644, 16.678], [3.049, 9.133, 17.304], [5.628, 7.935, 16.835], [5.692, 6.271, 14.955], [5.666, 7.402, 12.906], [0.19, 9.953, 11.95]]}, "run_times": ["melt and quench of 2 cells with the learned potential PET-MAD, 64 runs (159 atoms): 1,975 to 6,452 s each on 4 vCPUs (AMD EPYC, Intel Xeon).", "r²SCAN relaxation, 127 runs (159 atoms): 155 to 1,009 s each on 16 vCPUs (AMD EPYC, Intel Xeon).", "HSE06 single point, 4 runs (159 atoms): 439 to 896 s each on 16 vCPUs (AMD EPYC, Intel Xeon).", "r²SCAN relaxation (159 atoms): 468 s on 16 vCPUs (AMD EPYC)."]}